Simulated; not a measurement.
{"formula": "Ca2ZnGe2O7", "space_group": "P-42_1m", "property": "orbital make-up of the electronic states", "method": {"name": "r²SCAN, with Löwdin's projections of the states", "program": "our DFT code", "known_error": "In our tests on 61 crystals, our DFT code and VASP agreed within 0.05 eV on a centre and 1 point on a share nine times in ten, but another choice of orbitals often changes a share by 10 to 60% of itself, and typically moves a centre by 0.1 eV, or by 0.3 for an early metal's d and 0.7 for a metal's p."}, "notes": ["Our DFT code projects the states on free atoms' orbitals, made orthogonal by Löwdin's method, and our own script averages over energy, so counts and shares are approximate.", "A shell's centre is the mean energy of the middle 80% of its filled states, over all its element's atoms, and its marks are the means around their 10% and 90% points. Its count includes its share of the bonds, so a formally empty shell has one too.", "What a shell has below the lowest energy that is counted, as in the 2s bands of N, O and F, is left out, so its count can be short.", "In our tests against measurement (in arXiv:1505.05245 and arXiv:2007.11150), r²SCAN put the d states of Zn and Cd 1.6 to 3.2 eV too high.", "Energies are from the valence-band top, and states are counted down to −12 eV, or −17 for Zn 3d and Ge 4s. A shell may have gaps between its marks, so its centre is a mean and needn't be a level. Weight in a distant band can pull a mark far out, and the centre too.", "The shares of the highest filled and the lowest empty state are means over any states that are degenerate with them. Those within 0.3 eV can differ, since a flatter band nearby can outweigh that state.", "The empty d shell of Ca is projected on for the shares, and not for the counts.", "The d shell of Ca is wide enough to take in part of the neighbours' states, so its weight in the filled states can be too high.", "The remaining notes are on the crystal's structure and ground state.", "The gap in r²SCAN is typically 20 to 30% too narrow, by our tests."], "caution": "Some of these results are doubtful; see the notes after them.", "structure": {"cell": {"a": 7.959, "c": 5.155}, "sites": [["Ca", "4e", 0.1661, 0.6661, 0.4917], ["Zn", "2a", 0, 0, 0], ["Ge", "4e", 0.3549, 0.8549, 0.0568], ["O", "2c", 0, 0.5, 0.7985], ["O", "4e", 0.3604, 0.8604, 0.7234], ["O", "8f", 0.0864, 0.1732, 0.7747]], "relaxed_in": "r²SCAN", "starting_structure": "a measured one from the Crystallography Open Database"}, "values": {"filled_shells": {"Zn 3d": {"electrons_per_atom": 9.9, "centre_eV": -3.44, "lower_mark_eV": -4.6, "upper_mark_eV": -0.8}, "Ge 4s": {"electrons_per_atom": 0.5, "centre_eV": -6.65, "lower_mark_eV": -7.7, "upper_mark_eV": -4.4}, "Ge 4p": {"electrons_per_atom": 1.0, "centre_eV": -3.78, "lower_mark_eV": -5.2, "upper_mark_eV": -1.9}, "O 2p": {"electrons_per_atom": 5.2, "centre_eV": -2.14, "lower_mark_eV": -5.0, "upper_mark_eV": -0.5}}, "shares_within_0.3_eV_of_the_valence_band_top_percent": {"O 2p": 79, "Zn 3d": 18, "Ca 3d": 1, "the rest": 2}, "shares_within_0.3_eV_of_the_conduction_band_bottom_percent": {"O 2p": 14, "Ge 4s": 12, "Ca 3d": 2, "Ge 4p": 1, "the rest": 71}, "shares_of_the_highest_filled_state_percent": {"O 2p": 80, "Zn 3d": 18, "the rest": 2}, "shares_of_the_lowest_empty_state_percent": {"Ge 4s": 11, "O 2p": 11, "Ca 3d": 2, "Ge 4p": 1, "the rest": 76}}, "ground_state": {"method": "r²SCAN", "program": "our DFT code", "energy_above_hull_meV_per_atom": 29, "magnetic_order": "none"}, "notes_on_the_results": {"notes": ["The rest of the states lies in shells that aren't named, such as most elements' outer s, or in no orbital, as between the atoms. At the conduction-band bottom it is so large that the named shells are a poor description. Most metals' empty p shells aren't projected on, so their neighbours' counts and shares take in part of that weight."]}, "run_times": {"this_property": ["Our DFT code, r²SCAN single point with density of states, 2 runs (24 atoms, 80 k-points, 539-point k-mesh for the density of states): 42 to 44 s each on 16 vCPUs (AMD EPYC).", "Of these, the runs added for the analysis of the shells (methods run: r²SCAN) used 11 vCPU-minutes.", "Of these, the runs added for the analysis of the band edges (methods run: r²SCAN) used 12 vCPU-minutes.", "A calculation may also rest on runs that weren't added for it."]}}